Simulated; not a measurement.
{"formula": "Ba2PdAu6Si", "space_group": "R-3m", "property": "plasma frequency and Fermi velocity", "method": {"name": "r²SCAN", "program": "The DFT code and BoltzTraP2 26.3.1", "known_error": "In our tests on 28 metals, its plasma frequencies missed the measured ones by 13% in the median and were mostly too high, most of all in the magnets Fe and FeSn, at 1.7 and 2.6 times the measured."}, "notes": ["BoltzTraP2 interpolated the bands from 111 irreducible k-points. The sums over the Fermi surface are at 300 K, without spin–orbit coupling. The plasma frequency is Drude's, unscreened. All electrons are taken to have one mean free path λ, which isn't calculated. Correlations that make electrons heavier are left out."], "structure": {"cell": {"a": 6.667, "c": 18.788}, "sites": [["Ba", "6c", 0, 0, 0.2823], ["Pd", "3a", 0, 0, 0], ["Au", "18h", 0.1444, 0.8556, 0.1102], ["Si", "3b", 0, 0, 0.5]], "relaxed_in": "r²SCAN", "starting_structure": "a calculated one from the Alexandria database"}, "values": {"plasma_frequency_eV": 3.88, "rms_fermi_velocity_1e5_m_per_s": 6.04, "resistivity_times_mean_free_path_1e-16_ohm_m2": 21.3, "lowest_plasma_frequency_eV": 3.02, "highest_plasma_frequency_eV": 4.24, "resistivity_times_mean_free_path_along_best_axis_1e-16_ohm_m2": 18.4, "resistivity_times_mean_free_path_along_worst_axis_1e-16_ohm_m2": 31.5}, "ground_state": {"method": "r²SCAN", "program": "dft", "energy_above_hull_meV_per_atom": 70, "magnetic_order": "none"}, "notes_on_the_results": {"notes": ["The plasma frequency is 4.24 eV in the ab plane and 3.02 along c, with a root mean square of 3.88. On their own k-mesh, these sums have 0.38 states per eV and atom at the Fermi level.", "The resistivity times λ is 18.4 × 10⁻¹⁶ Ω m² in the ab plane and 31.5 along c, with a harmonic mean of 21.3."]}, "run_times": {"this_property": ["r²SCAN single point with band energies (10 atoms, 6×6×6 k-mesh, bands at 44 k-points): 39 s on 4 vCPUs (Intel Xeon).", "r²SCAN single point with band energies, 2 runs (10 atoms, 6×6×6 k-mesh): 10 s (bands at 111 k-points) and 47 s (bands at 320 k-points) on 16 vCPUs.", "BoltzTraP2, band interpolation and Boltzmann transport, 2 runs (10 atoms, 5 bands): 7 s (44 irreducible k-points) and 7 s (111 irreducible k-points) on 4 vCPUs (AMD EPYC).", "Together these used 19 vCPU-minutes."]}}